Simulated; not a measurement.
{"formula": "Cs2CdFe(CN)6", "space_group": "Fm-3m", "property": "spin–orbit splittings at the band edges", "method": {"name": "r²SCAN with spin–orbit coupling", "program": "dft", "known_error": "In our tests on 11 semiconductors with no atom heavier than tellurium, r²SCAN's split-off energies were typically 5% under the measured ones (in Carrier and Wei, arXiv:cond-mat/0403409), while its gaps are usually too narrow, and its spin splittings have had only one test against measurement (Sakano et al., arXiv:1205.3005)."}, "notes": ["The bands, and so the gap, were made self-consistent with spin–orbit coupling, with no atom moved.", "The crystal has an inversion, which with time reversal keeps every level twofold, so no band's spins are split.", "Coordinates of k are in the reciprocal axes of the conventional cell.", "The remaining notes are on the crystal's structure and ground state.", "The gap in r²SCAN is typically 20 to 30% too narrow, by our tests."], "structure": {"cell": {"a": 10.711}, "sites": [["Cs", "8c", 0.25, 0.25, 0.25], ["Cd", "4a", 0, 0, 0], ["Fe", "4b", 0.5, 0.5, 0.5], ["C", "24e", 0.325, 0, 0], ["N", "24e", 0.216, 0, 0]], "relaxed_in": "r²SCAN", "starting_structure": "a calculated one from the Materials Project"}, "values": {"r²SCAN_gap_without_the_coupling_eV": 4.71, "r²SCAN_gap_with_the_coupling_eV": 4.68, "valence_top_at": "X", "conduction_bottom_at": "near k = (0.5, 0, 0)", "valence_spin_splitting_meV": 0, "valence_spin_splitting_coefficient_α_eV_Å": 0, "conduction_spin_splitting_meV": 0, "conduction_spin_splitting_coefficient_α_eV_Å": 0}, "ground_state": {"method": "r²SCAN", "program": "dft", "energy_above_hull_meV_per_atom": 12, "magnetic_order": "none"}, "notes_on_the_results": {"notes": ["Without the coupling, the valence edge at X has three levels within 245 meV. With it, the second pair of levels there lies 49 meV lower than the first, and the third 274 meV lower. The closest fit to one threefold level has a split-off energy of 67 meV. That doesn't count as a value, since unrelated levels can fit an energy so far under their spread by chance.", "Without the coupling, the conduction edge isn't a threefold level that lies clear of the other bands, so it gets no split-off energy."]}, "run_times": {"this_property": ["r²SCAN+SOC single point with band energies (16 atoms, 3×3×3 k-mesh, with a search for the band edges over many further k-points): 9 s on 16 vCPUs (AMD EPYC)."]}}